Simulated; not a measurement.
{"material": "amorphous Sn₇₃Ge₂₁Zr₆ oxide", "family": "amorphous oxide semiconductors", "design": {"base": "Sn", "second": "Zr", "second_percent": 6, "third": "Ge", "third_percent": 21, "fourth": null, "fourth_percent": 0}, "nominal_atomic_percent": {"Ge": 7.0, "O": 66.67, "Sn": 24.33, "Zr": 2.0}, "method": "The learned potential PET-MAD-S 1.6 cooled 6 melts of about 100 atoms (starting temperature 3100 to 3700 K) at 69 to 81 K/ps, with its pressure corrected to DFT's, to 45% of their starting temperature, and then to 300 K in a few ps. r²SCAN+rVV10 then relaxed each glass's atoms and volume at 0 K. Springs kept the hot anions from pairing. So fast a quench leaves more disorder than a real glass has, and the composition may really crystallise or unmix. VASP then calculated the cells in r²SCAN+rVV10 at one k-point, without spin. A cell counts as relaxed if no force is over 0.15 eV/Å. A learned potential proposes how the ions follow a strain or a field, and directions in which it slides are pinned. That can leave one cell's modulus a fifth too high. The moduli are Voigt's averages, an upper bound. Neighbours are counted within 1.32 times the cation's usual distance to its three nearest anions, and their means are over the cations. The mean bond length averages each kind of bond's median. The formation energy is from the elements' crystals and molecules, whose runs had their own cutoff and k-meshes, with no correction. The electrons' responses are plain r²SCAN's. ε∞ is from our DFT code, by perturbation theory on a 3×3×3 mesh, with the cells as VASP had relaxed them. The ions' part of κ is VASP's, with Born charges from a finite field at one k-point. The spectrum is VASP's, of independent electrons on a 3×3×3 mesh, with the empty bands raised by HSE06's shift. Tauc's line is fitted where α is 30,000 to 200,000 per cm, and no gap is given where it ends well below the cells' lowest transitions. The index is at 633 nm, from our DFT code's ε∞, with that spectrum's dispersion.", "check_against_measurements": {"summary": "Against measurements on dense films and bulk glasses of oxides and oxynitrides, this method's mean error, and its root-mean-square error in a change, were: density 1% low and 5% (45 cases); Young's modulus 18% low and 21% (29 cases); index 1% high and 3% (34 cases); dielectric constant κ 3% low and 37% (76 cases); Tauc gap 13% low and 23% (31 cases, and 1 with no value). Over amorphous materials of all sorts, they were 1% high and 2% for 50 bond lengths, and 1% high and 13% for 53 coordination numbers. No formation energy or thermal conductivity was compared. Those cases had ε∞ from VASP's finite field at one k-point, so the index and κ with our DFT code's ε∞ haven't been compared with measurements.", "properties": {"density": {"bar": "met", "least_change_taken_as_resolved": "12%"}, "Young's modulus": {"bar": "missed, with an error in a change of 21% (23% among films), against a bar of 11% and 64% for predicting no change", "least_change_taken_as_resolved": "26%"}, "refractive index": {"bar": "missed, with an error in a change of 4.1% among films, against a bar of 3.5% and 19% for predicting no change", "least_change_taken_as_resolved": "7%"}, "dielectric constant κ": {"bar": "missed, with an error in a change of 37% (45% among films), against a bar of 15% and 90% for predicting no change", "least_change_taken_as_resolved": "57%"}, "mean bond length": {"bar": "missed, with an error in a change of 2.7% among films, against a bar of 2% and 22% for predicting no change", "least_change_taken_as_resolved": "4%"}, "mean coordination number": {"bar": "missed, with an error in a change of 13% (15% among films), against a bar of 10% and 69% for predicting no change", "least_change_taken_as_resolved": "17%"}}}, "density_g_per_cm3": {"mean": 5.914, "standard_error": 0.105, "cells": 6}, "youngs_modulus_gpa": {"mean": 104.401, "standard_error": 5.381, "cells": 6}, "refractive_index": {"mean": 2.029, "standard_error": 0.026, "cells": 4}, "static_dielectric_constant": {"mean": 12.955, "standard_error": 0.478, "cells": 4}, "mean_coordination": {"mean": 5.608, "standard_error": 0.086, "cells": 6}, "mean_bond_length_angstrom": {"mean": 2.023, "standard_error": 0.005, "cells": 6}, "formation_energy_ev_per_atom": {"mean": -1.823, "standard_error": 0.006, "cells": 6}, "reuss_lower_bound_on_youngs_modulus_gpa": 94.391, "neighbours": {"Ge": {"O": {"number": 4.619, "median_distance_angstrom": 1.805}}, "O": {"Ge": {"number": 0.487, "median_distance_angstrom": 1.805}, "Sn": {"number": 2.113, "median_distance_angstrom": 2.061}, "Zr": {"number": 0.204, "median_distance_angstrom": 2.155}}, "Sn": {"O": {"number": 5.8, "median_distance_angstrom": 2.061}}, "Zr": {"O": {"number": 6.75, "median_distance_angstrom": 2.155}}}, "notes_on_the_results": {"remarks": ["HSE06's highest filled and lowest empty levels at Γ, which may be a defect's, lie 2.92, 2.93, 2.35, 2.57 eV apart in the cells. It puts the six levels on each side of the gap 1.15 eV further apart, on average, than r²SCAN does.", "No Tauc gap is given, since the fitted line ends below the cells' lowest transitions.", "The cells' own indices are 1.959, 2.031, 2.043, 2.083, and those cells' mean density is 5.838 g/cm³."]}, "run_times": ["r²SCAN response to a field in our DFT code, 4 runs (99 to 102 atoms): 28 to 32 s each on one H100."]}